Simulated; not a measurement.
{"formula": "ScTi3Rh4", "space_group": "P4/mmm", "property": "orbital make-up of the electronic states", "method": {"name": "r²SCAN, with Löwdin's projections of the states", "program": "our DFT code", "known_error": "In our tests on 61 crystals, our DFT code and VASP agreed within 0.05 eV on a centre and 1 point on a share nine times in ten, but another choice of orbitals often changes a share by 10 to 60% of itself, and typically moves a centre by 0.1 eV, or by 0.3 for an early metal's d and 0.7 for a metal's p."}, "notes": ["Our DFT code projects the states on free atoms' orbitals, made orthogonal by Löwdin's method, and our own script averages over energy, so counts and shares are approximate.", "A shell's centre is the mean energy of the middle 80% of its filled states, over all its element's atoms, and its marks are the means around their 10% and 90% points. Its count includes its share of the bonds, so a formally empty shell has one too.", "Energies are from the Fermi level, and states are counted down to −12 eV, or −17 for Sc 3d and Ti 3d. A shell may have gaps between its marks, so its centre is a mean and needn't be a level. Weight in a distant band can pull a mark far out, and the centre too.", "Densities of states are of both spins, and are converged to about 5%, except beside narrow peaks and in dips. Those at the Fermi level are averaged over about 0.1 eV, so beside a steep edge they take in its tail.", "The rest of the states lies in shells that aren't named, such as most elements' outer s, or in no orbital, as between the atoms. Most metals' empty p shells aren't projected on, so their neighbours' counts and shares take in part of that weight.", "The d shell of Sc is wide enough to take in part of the neighbours' states, so its weight in the filled states and at the Fermi level can be too high."], "structure": {"cell": {"a": 4.281, "c": 6.632}, "sites": [["Sc", "1a", 0, 0, 0], ["Ti", "1b", 0, 0, 0.5], ["Ti", "1c", 0.5, 0.5, 0], ["Ti", "1d", 0.5, 0.5, 0.5], ["Rh", "4i", 0, 0.5, 0.2616]], "relaxed_in": "r²SCAN", "starting_structure": "a calculated one from the Alexandria database"}, "values": {"filled_shells": {"Sc 3d": {"electrons_per_atom": 1.8, "centre_eV": -2.94, "lower_mark_eV": -4.9, "upper_mark_eV": -0.6}, "Ti 3d": {"electrons_per_atom": 2.7, "centre_eV": -2.8, "lower_mark_eV": -4.8, "upper_mark_eV": -0.3}, "Rh 4d": {"electrons_per_atom": 8.3, "centre_eV": -3.48, "lower_mark_eV": -4.9, "upper_mark_eV": -1.9}}, "states_at_the_fermi_level_per_eV_per_atom": 0.99, "mean_states_per_eV_per_atom_in_ranges_from_the_fermi_level": {"−1.5 to 0 eV": 0.45, "−0.3 to 0 eV": 0.67, "0 to 0.3 eV": 1.46, "0 to 1.5 eV": 1.59}, "shares_at_the_fermi_level_percent": {"Ti 3d": 54, "Rh 4d": 30, "Sc 3d": 7, "the rest": 9}, "states_at_the_fermi_level_per_eV_per_atom_of_its_element": {"Sc 3d": 0.59, "Ti 3d": 1.42, "Rh 4d": 0.58}}, "ground_state": {"method": "r²SCAN", "program": "our DFT code", "energy_above_hull_meV_per_atom": 43, "magnetic_order": "none"}, "notes_on_the_results": {"notes": ["Within 1.5 eV of the Fermi level the density of states, per eV and atom and averaged over about 0.1 eV, is highest (1.97) at +0.55 eV. Within 1.5 eV of the Fermi level it is lowest (0.30) at −1.05 eV."]}, "run_times": {"this_property": ["Our DFT code, r²SCAN single point with density of states (8 atoms, 384 k-points, 2,250-point k-mesh for the density of states): 47 s on 4 vCPUs (AMD EPYC)."]}}